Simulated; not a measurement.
{"formula": "Mn3O4", "space_group": "I4_1/amd", "property": "surface energy and band edges", "of": {"face": "(1 1 0)", "termination": "half a plane of Mn, with 2 O at 0.90 Å beneath it as cut"}, "method": {"name": "r²SCAN+U (U = 1.7 eV on Mn) on a slab", "program": "dft"}, "notes": ["The cut leaves half of one plane on each side, and a face that ends in a whole plane can have very different values.", "The cut breaks 15.4 Mn–O (1.93 to 2.04 Å) bonds per nm², for the two new faces together.", "In the slab, the orbitals that have a U started from the crystal's own filling. The free atoms were slightly shaken. The outer ions' other fillings weren't searched, and one may lie lower.", "The slab is bare and stoichiometric. A learned potential (PET-OMat) chose its cut and starting positions, from which r²SCAN+U relaxed it.", "The remaining notes are on the crystal's structure and ground state.", "In our tests on oxides, the gap in r²SCAN with a U missed measured ones by 0.5 eV on average, and was about as often too wide as too narrow.", "r²SCAN+U can choose the wrong magnetic order, or give one to a crystal that really has none."], "caution": "Some of these results are doubtful; see the notes after them.", "structure": {"origin_choice": 2, "cell": {"a": 5.78, "c": 9.478}, "sites": [["Mn", "4a", 0, 0.75, 0.125], ["Mn", "8d", 0, 0, 0.5], ["O", "16h", 0, 0.0277, 0.258]], "relaxed_in": "r²SCAN+U (U = 1.7 eV on Mn)", "starting_structure": "a measured one from the Crystallography Open Database", "slab": {"atoms": 84, "thickness_A": 12.2, "surface_cell": {"a": 8.21, "b": 9.48, "gamma": 90.0}}}, "values": {"surface_energy_J_per_m2": null, "ionisation_energy_eV": null, "electron_affinity_eV": null}, "ground_state": {"method": "r²SCAN+U", "program": "dft", "energy_above_hull_meV_per_atom": 0, "magnetic_order": "antiferromagnetic"}, "notes_on_the_results": {"notes": ["The slab, or the cell that it's set against, may not have kept the crystal's state of spins and orbitals, since the slab has under a quarter of that cell's gap. So its figures are unreliable, and none is given as a value.", "The remaining notes are on the crystal's structure and ground state.", "In its magnetic order, a distortion strains the crystal by up to 0.5% and shifts atoms by up to 0.02 Å, which is averaged out in the structure that is given."], "on_the_method": {"known_error": "None applies, since it gives no value."}}, "run_times": {"this_property": ["The learned potential PET-OMat, first guess at the structure, which DFT may not use (14 atoms): 10 s on 4 vCPUs (AMD EPYC).", "The learned potential PET-OMat, screening and relaxations of candidate slabs, 3 runs (at most 96 atoms): from 46 s (1 face) to 4.5 min (12 faces) on 16 vCPUs (Intel Xeon), summing to 7.7 min.", "r²SCAN+U single point, 23 runs (spin-polarised): from 22 s (28 atoms, 54 k-points) to 13 min (84 atoms, 60 k-points, cell with vacuum) on 16 vCPUs (AMD EPYC), summing to 85 min.", "r²SCAN+U single point, 3 runs (14 atoms, spin-polarised): from 25 s (72 k-points) to 33 s (96 k-points) on 4 vCPUs (AMD EPYC), summing to 89 s.", "r²SCAN+U single point, 5 runs (spin-polarised, cell with vacuum): from 6.9 min (70 atoms, 81 k-points) to 24 min (140 atoms, 45 k-points) on 32 vCPUs (AMD EPYC), summing to 61 min.", "r²SCAN+U relaxation in a fixed cell, 13 runs (spin-polarised): from 20 s (14 atoms, 72 k-points, 5 steps) to 14 min (28 atoms, 720 k-points, 5 steps) on 16 vCPUs (AMD EPYC), summing to 54 min.", "r²SCAN+U relaxation in a fixed cell, 2 runs (spin-polarised, cell with vacuum, 6 steps): 7.2 min (84 atoms, 28 k-points) and 12 min (140 atoms, 18 k-points) on 32 vCPUs (AMD EPYC).", "r²SCAN+U single point with band energies, 2 runs (spin-polarised, cell with vacuum): 12 min (84 atoms, 60 k-points, bands at 22 k-points) and 12 min (140 atoms, 9 k-points, bands at 20 k-points) on 16 vCPUs (AMD EPYC).", "r²SCAN+U single point with band energies (14 atoms, 4×4×4 k-mesh, bands at 1 k-point, spin-polarised): 19 s on 4 vCPUs (AMD EPYC).", "r²SCAN+U single point with band energies (140 atoms, 45 k-points, bands at 17 k-points, spin-polarised, cell with vacuum): 19 min on 32 vCPUs (AMD EPYC).", "HSE06 single point with band energies (14 atoms, 4×4×4 k-mesh, bands at 3 k-points, spin-polarised): 72 s on 16 vCPUs (Intel Xeon).", "HSE06 single point (84 atoms, 4 k-points, spin-polarised, cell with vacuum): 2.1 h on 32 vCPUs (AMD EPYC).", "HSE06 single point, unfinished (84 atoms, 8 k-points, spin-polarised, cell with vacuum): 5.0 h on 32 vCPUs (AMD EPYC).", "HSE06 single point, unfinished (56 atoms, 8 k-points, spin-polarised, cell with vacuum): 10 h on 16 vCPUs (AMD EPYC).", "Together these used 485 vCPU-hours.", "These runs were for 7 cuts of its faces together."]}}